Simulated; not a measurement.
{"formula": "Y11Nb3O24", "space_group": "P1", "property": "refractive index and optical absorption", "method": {"name": "r²SCAN by independent particles, moved to HSE06's gap, without excitons, local fields, phonons or spin–orbit coupling", "program": "dft", "known_error": "In our tests on 54 crystals with direct gaps over 1.2 eV, it missed the refractive index measured below the gap by 3% on average, while Abbe numbers were about a quarter too high, and absorption near the edge was often only half the measured."}, "notes": ["The onsets share the error of HSE06's gap. In our tests on 35 oxides of early transition metals to which it gave over 4 eV, HSE06's gap was always wider than the measured one, mostly an edge of absorption, by 1.0 eV on average.", "Coordinates of k are in the reciprocal axes of the conventional cell.", "The remaining notes are on the crystal's structure and ground state.", "In a wide-gap oxide of Ti, V, Nb, Ta, Mo or W, the gap in r²SCAN is typically 0 to 15% below the measured edge of absorption, by our tests."], "values": {"refractive_index_at_long_wavelengths": 2.01, "electronic_permittivity": 4.05, "refractive_index_at_589_nm": 2.05, "refractive_index_at_589_nm_by_polarisation": {"at 25° from c": 2.02, "at 50° from b": 2.07, "at 39° from a": 2.08}, "birefringence_at_long_wavelengths": 0.053, "birefringence_at_589_nm": 0.058, "abbe_number": 35, "onset_of_direct_absorption_at_1_per_μm_eV": 4.88, "onset_above_band_gap_eV": 0.07, "onset_of_direct_absorption_at_10_per_μm_eV": 5.32, "direct_absorption_at_589_nm_per_μm": 0, "efficiency_of_an_ideal_solar_cell_0.5_μm_thick_by_direct_absorption_percent": 0.0}, "structure": {"cell": {"a": 8.298, "b": 8.341, "c": 8.4, "alpha": 70.84, "beta": 72.43, "gamma": 71.55}, "sites": [["Y", "1a", 0, 0, 0], ["Y", "1a", 0.0204, 0.8065, 0.6688], ["Y", "1a", 0.1928, 0.3597, 0.8846], ["Y", "1a", 0.2224, 0.1716, 0.547], ["Y", "1a", 0.3222, 0.9756, 0.2096], ["Y", "1a", 0.4964, 0.4984, 0.4829], ["Y", "1a", 0.5272, 0.3044, 0.1543], ["Y", "1a", 0.6888, 0.8657, 0.3792], ["Y", "1a", 0.715, 0.6658, 0.0452], ["Y", "1a", 0.8331, 0.4644, 0.6923], ["Y", "1a", 0.8868, 0.1964, 0.3512], ["Nb", "1a", 0.1001, 0.5956, 0.2815], ["Nb", "1a", 0.4001, 0.6835, 0.8271], ["Nb", "1a", 0.6059, 0.0815, 0.7666], ["O", "1a", 0.0108, 0.3782, 0.4073], ["O", "1a", 0.034, 0.2408, 0.7827], ["O", "1a", 0.0963, 0.1706, 0.1104], ["O", "1a", 0.1175, 0.0065, 0.4537], ["O", "1a", 0.1865, 0.802, 0.1727], ["O", "1a", 0.2107, 0.8894, 0.7831], ["O", "1a", 0.2713, 0.5255, 0.0262], ["O", "1a", 0.2862, 0.5992, 0.6936], ["O", "1a", 0.3163, 0.4416, 0.3597], ["O", "1a", 0.3969, 0.2278, 0.6747], ["O", "1a", 0.4436, 0.0749, 0.354], ["O", "1a", 0.4725, 0.1635, 0.9811], ["O", "1a", 0.5074, 0.8576, 0.8767], ["O", "1a", 0.5357, 0.7502, 0.2789], ["O", "1a", 0.5816, 0.6678, 0.6145], ["O", "1a", 0.6076, 0.5138, 0.9248], ["O", "1a", 0.6816, 0.417, 0.2542], ["O", "1a", 0.6988, 0.2913, 0.6364], ["O", "1a", 0.7441, 0.9874, 0.5636], ["O", "1a", 0.777, 0.0915, 0.1902], ["O", "1a", 0.8136, 0.9446, 0.8689], ["O", "1a", 0.9042, 0.7136, 0.1715], ["O", "1a", 0.9418, 0.5673, 0.8504], ["O", "1a", 0.9678, 0.6764, 0.486]], "relaxed_in": "r²SCAN", "starting_structure": "a guess, made by putting other elements into another crystal's structure, and relaxing or resizing it with learned potentials"}, "ground_state": {"method": "r²SCAN", "program": "dft", "energy_above_hull_meV_per_atom": 0, "magnetic_order": "none"}, "notes_on_the_results": {"notes": ["Every transition is moved up by 1.09 eV, which makes the least direct gap 4.88 eV, as in HSE06. The band gap in HSE06 is 4.81 eV, and without phonons nothing is absorbed between the two.", "The transition across r²SCAN's least direct gap, at a point near k = (0.44, 0, 0.28), is weak: its Kane energy 2|p|²/m is 0.03 eV, as a mean over polarisations. The first transition at that point whose mean Kane energy is 1 eV or more lies 1.30 eV higher.", "Some polarisation reaches 1 per μm at 4.88 eV, and at 4.96 eV all of them do, a spread of 0.08 eV. The first polarisation lies at 21° from c and the last at 11° from b, 64° apart.", "Up to 12 eV, the mean ε₂, smoothed, has peaks of 3.5 at 6.0 eV and 5.8 at 11.0 eV."]}, "run_times": {"this_property": ["HSE06 single point with band energies (38 atoms, 12 k-points, bands at 7 k-points): 2.1 min on 16 vCPUs (AMD EPYC).", "r²SCAN single point with independent-particle optics, 2 runs (38 atoms, 36 k-points): 59 s (1 k-point for the optics, 134 empty bands) and 17 min (180 empty bands) on 16 vCPUs (AMD EPYC).", "Together these used 5.3 vCPU-hours."]}}